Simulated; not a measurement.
{"formula": "La4Fe3C5", "space_group": "C2/m", "property": "magnetic moments under pressure", "method": {"name": "r²SCAN, from cells of slightly less and more volume with the shape and atoms relaxed, at 0 K", "program": "dft", "known_error": "In our tests of r²SCAN on three strongly magnetic metals, the net moment's fall with pressure was within 12% of the measured one in two of them, but three times too small in YFe₂, and in 29 crystals whose d ln m/d ln V was 1 or more, another meta-GGA found no magnetic order in half, and typically differed by a factor of two in the rest."}, "notes": ["The remaining notes are on the crystal's structure and ground state.", "r²SCAN puts the magnetic metals Cr, Fe and Co too low in energy beside many of their compounds, so one that has been made can seem unstable, most of all where that element is among its competing phases.", "r²SCAN can give a metal moments that are too large, or that the real one lacks, and can choose the wrong order."], "caution": "Some of these results are doubtful; see the notes after them.", "values": {"log_moment_slope_with_log_volume": 1.05, "hydrostatic_bulk_modulus_GPa": 83.0}, "structure": {"cell": {"a": 11.869, "b": 3.882, "c": 9.77, "beta": 110.82}, "sites": [["La", "4i", 0.1047, 0, 0.4067], ["La", "4i", 0.2576, 0, 0.8363], ["Fe", "2a", 0, 0, 0], ["Fe", "4i", 0.4563, 0, 0.1666], ["C", "2b", 0, 0.5, 0], ["C", "4i", 0.3101, 0, 0.3809], ["C", "4i", 0.3942, 0, 0.3177]], "relaxed_in": "r²SCAN", "starting_structure": "a calculated one from the Alexandria database"}, "ground_state": {"method": "r²SCAN", "program": "dft", "energy_above_hull_meV_per_atom": 67, "magnetic_order": "antiferromagnetic"}, "notes_on_the_results": {"notes": ["With 2% less and more volume (steps of 0.02 in ln V), and the shape and atoms relaxed, in the same magnetic order, the pressure changes by +1.73 and −1.59 GPa, which is a bulk modulus of 83.0 GPa. Each 1% of volume changes a by 0.12%, b by 0.38% and c by 0.47%, and the angles too.", "The integral of the spin density's size, which is 0.80 μB per atom, changes by −2.16% when squeezed and by +2.03% when stretched, so d ln m/d ln V is 1.05.", "Its elastic constants didn't settle whether the structure is mechanically stable, and these results are for it with its symmetry kept."]}, "run_times": {"this_property": ["r²SCAN relaxation in a fixed cell, 9 runs (24 atoms, 240 k-points, spin-polarised): from 42 s (2 steps) to 3.4 min (5 steps) on 16 vCPUs, summing to 19 min."]}}